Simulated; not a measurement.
{"material": "amorphous Si₈₉B₁₁ oxynitride with 10% N", "nominal_atomic_percent": {"B": 3.86, "N": 6.49, "O": 58.45, "Si": 31.2}, "how_its_cells_were_made": "The learned potential PET-MAD-S 1.6 cooled 6 melts of about 98 atoms (starting temperature 4200 to 4500 K) at 120 K/ps, with its pressure corrected to DFT's, to 45% of their starting temperature, and then to 300 K in a few ps. VASP, in r²SCAN+rVV10 without spin, then relaxed each glass's atoms and volume at 0 K. Springs kept the hot anions from pairing. So fast a quench leaves more disorder than a real glass has, and the composition may really crystallise or unmix.", "caution": "Some of these results are doubtful; see the notes after them.", "cell": "Number 6 of 6. One cell's values scatter about the glass's.", "atoms_in_the_cell": {"B": 3, "N": 7, "O": 58, "Si": 32}, "structure": {"method": "A learned potential's quench, last relaxed in r²SCAN+rVV10 by our DFT code.", "cubic_cell_side_angstrom": 11.089, "positions_angstrom": {"B": [[0.98, 7.34, 4.54], [0.1, 7.48, 2.35], [6.64, 5.03, 9.72]], "N": [[8.4, 3.04, 6.7], [10.43, 8.59, 1.88], [6.46, 1.77, 8.29], [6.4, 5.77, 10.74], [1.62, 3.7, 4.43], [7.16, 10.66, 2.26], [8.21, 2.09, 3.81]], "O": [[4.58, 1.39, 10.31], [4.18, 4.96, 4.77], [6.77, 4.4, 4.24], [1.19, 10.52, 1.89], [6.15, 7.98, 8.45], [5.38, 0.32, 4.0], [1.15, 1.37, 5.92], [2.26, 0.41, 10.92], [2.46, 2.92, 10.26], [0.73, 8.54, 7.75], [7.32, 10.25, 8.0], [6.84, 0.23, 10.58], [10.84, 6.21, 2.01], [4.97, 11.05, 6.96], [2.9, 0.89, 8.43], [6.91, 4.44, 8.61], [9.22, 5.57, 6.35], [5.77, 3.94, 6.51], [4.01, 2.43, 4.13], [7.25, 0.77, 5.94], [4.56, 6.99, 1.37], [6.6, 2.89, 10.74], [6.06, 6.59, 5.45], [9.74, 0.05, 2.49], [2.44, 3.04, 1.87], [11.01, 6.55, 9.08], [9.35, 4.6, 3.94], [9.24, 6.92, 10.86], [1.53, 5.05, 0.53], [0.22, 10.22, 4.27], [10.87, 8.88, 10.29], [11.04, 3.6, 2.14], [8.46, 9.42, 0.17], [10.18, 4.6, 11.03], [0.6, 1.52, 3.44], [4.06, 4.66, 0.32], [4.16, 7.04, 9.94], [3.59, 0.57, 2.14], [2.81, 3.33, 6.49], [7.63, 4.06, 1.91], [2.62, 9.94, 6.75], [1.13, 7.73, 3.24], [8.21, 1.72, 1.22], [10.99, 6.57, 4.86], [9.09, 8.38, 8.57], [0.01, 3.66, 6.81], [3.43, 7.61, 7.57], [9.4, 4.68, 8.72], [5.67, 2.22, 2.06], [4.11, 9.63, 8.95], [5.86, 9.09, 0.44], [7.88, 8.1, 6.51], [8.41, 7.03, 4.26], [1.87, 7.72, 5.49], [3.26, 9.31, 0.89], [9.84, 0.92, 5.48], [4.92, 9.09, 2.86], [6.76, 9.12, 4.55]], "Si": [[9.89, 5.71, 9.9], [10.95, 10.07, 2.64], [8.35, 0.83, 2.55], [9.6, 4.22, 7.17], [0.2, 0.69, 4.79], [2.6, 10.75, 1.22], [6.5, 0.36, 7.3], [6.86, 3.25, 7.5], [1.18, 2.95, 2.96], [3.27, 3.64, 4.91], [4.81, 6.09, 0.04], [5.72, 5.02, 5.27], [7.22, 7.7, 5.13], [9.51, 5.97, 4.81], [6.96, 2.77, 1.21], [6.13, 1.54, 9.96], [2.66, 3.9, 0.47], [1.27, 3.01, 6.02], [9.71, 8.43, 0.28], [6.07, 10.06, 3.44], [8.47, 1.75, 5.5], [4.52, 8.05, 8.73], [7.08, 10.15, 0.59], [2.14, 8.4, 6.91], [4.64, 1.41, 3.05], [3.02, 1.43, 9.95], [7.59, 8.66, 7.97], [10.7, 8.14, 8.85], [8.03, 3.79, 3.46], [3.63, 10.68, 7.78], [4.62, 8.6, 1.37], [0.06, 4.88, 1.18]]}}, "density": {"method": "The volume that VASP's r²SCAN+rVV10 gave after the learned potential's quench.", "known_error": "It was 4% from the measured density (root mean square) in 45 oxide glasses and dense films.", "g_per_cm3": 2.38}, "thermal_conductivity": {"method": "Calculated by the harmonic theory of Allen and Feldman, in r²SCAN+rVV10 without spin, by our plane-wave PAW DFT code. That relaxed the cell's atoms again at its volume, to 0.003 eV/Å, and found its force constants by perturbation theory, at 500 eV and Γ. They were interpolated to 4×4×4 wavevectors, with the long-ranged forces of the Born charges. A mode's diffusivity sums its couplings to the others by the heat flux, and we gave that sum's delta function a Gaussian's standard deviation of 1.6 meV, which is four spacings of the lower half of the modes. The modes have Bose–Einstein statistics, and the structure is frozen at every temperature. Anharmonicity, the long free paths of sound waves, any electrons' heat and a film's interfaces are left out.", "known_error": "It usually reads low, and it failed its check on films. For about 55 bulk oxide glasses at room temperature, it gave a median 0.8 of the measured value, and 0.65 to 1.1 for eight in ten. About a quarter of those were measured as diffusivities, which we multiplied by our own heat capacities. For 19 oxide and nitride films the median was 0.8 too, but that range was 0.5 to 1.6, and it predicted the changes between one laboratory's films no better than assuming none. In–Zn and In–Ga–Zn oxides read 0.45 to 0.75, and no oxide of Hf or Zr could be checked. Other temperatures are nearly unchecked, and the cold values can be much lower still, as Si₃N₄'s was at 100 K.", "at_300_k_w_per_m_k": 0.947, "along_x_y_and_z_at_300_k_w_per_m_k": [1.03, 0.955, 0.859], "by_temperature_w_per_m_k": {"100 K": 0.443, "150 K": 0.634, "200 K": 0.77, "250 K": 0.87, "300 K": 0.947, "400 K": 1.05, "500 K": 1.12, "600 K": 1.16}}, "dielectric_response": {"method": "Perturbation theory in r²SCAN+rVV10 by our DFT code, on a shifted 2×2×2 mesh, with the ions' part from the harmonic modes at Γ. One soft mode can dominate that part in a cell.", "known_error": "These weren't themselves checked against measurements. In 356 oxide cells both constants were a median 2% above those of a method in VASP, whose static constant erred by about 25% against measured oxides. That one was 1.6 to 1.8 times too high for five of nine films with much La or Zr, and only 0.4 to 0.6 of the four highest measured constants, those of Nb₂O₅, SrTa₂O₆, LaLuO₃ and a bismuth borate.", "electronic_dielectric_constant": 2.37, "static_dielectric_constant": 4.27, "mean_born_charges_e": {"B": 2.09, "N": -1.93, "O": -1.65, "Si": 3.22}}, "notes_on_the_results": {"caution": ["In this cell, as last relaxed in r²SCAN+rVV10 by our DFT code, boron has only two neighbours within 2 Å at 1 of 3 sites. The learned potential's fast quench often leaves such atoms, which a real glass needn't have. In r²SCAN+rVV10, cells with them typically have a harmonic mode at 1,800 to 2,100 cm⁻¹, which cells without them lack."]}, "run_times": ["r²SCAN+rVV10 relaxation, perturbation theory with a field and Allen–Feldman sums in our DFT code (100 atoms): 405 s on 16 vCPUs (AMD EPYC)."]}